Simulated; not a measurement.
{"formula": "LaGa2", "space_group": "P6/mmm", "property": "orbital make-up of the electronic states", "method": {"name": "r²SCAN, with Löwdin's projections of the states", "program": "our DFT code", "known_error": "In our tests on 61 crystals, our DFT code and VASP agreed within 0.05 eV on a centre and 1 point on a share nine times in ten, but another choice of orbitals often changes a share by 10 to 60% of itself, and typically moves a centre by 0.1 eV, or by 0.3 for an early metal's d and 0.7 for a metal's p."}, "notes": ["Our DFT code projects the states on free atoms' orbitals, made orthogonal by Löwdin's method, and our own script averages over energy, so counts and shares are approximate.", "A shell's centre is the mean energy of the middle 80% of its filled states, over all its element's atoms, and its marks are the means around their 10% and 90% points. Its count includes its share of the bonds, so a formally empty shell has one too.", "Energies are from the Fermi level, and states are counted down to −12 eV, or −17 for La 5d, Ga 4s and Ga 4p. A shell may have gaps between its marks, so its centre is a mean and needn't be a level. Weight in a distant band can pull a mark far out, and the centre too.", "Densities of states are of both spins, and are converged to about 5%, except beside narrow peaks and in dips. Those at the Fermi level are averaged over about 0.1 eV, so beside a steep edge they take in its tail.", "The rest of the states lies in shells that aren't named, such as most elements' outer s, or in no orbital, as between the atoms. Most metals' empty p shells aren't projected on, so their neighbours' counts and shares take in part of that weight.", "The d shell of La is wide enough to take in part of the neighbours' states, so its weight in the filled states and at the Fermi level can be too high.", "The f shell of La is empty in the free atom, so its count is mixed in from other states, and its weight in the filled states and at the Fermi level depends much on the projection."], "values": {"filled_shells": {"La 5d": {"electrons_per_atom": 2.0, "centre_eV": -1.73, "lower_mark_eV": -6.6, "upper_mark_eV": -0.2}, "La 4f": {"electrons_per_atom": 0.1, "centre_eV": -1.46, "lower_mark_eV": -4.8, "upper_mark_eV": -0.2}, "Ga 4s": {"electrons_per_atom": 1.0, "centre_eV": -6.66, "lower_mark_eV": -8.6, "upper_mark_eV": -3.3}, "Ga 4p": {"electrons_per_atom": 2.2, "centre_eV": -2.27, "lower_mark_eV": -6.7, "upper_mark_eV": -0.5}}, "states_at_the_fermi_level_per_eV_per_atom": 0.45, "mean_states_per_eV_per_atom_in_ranges_from_the_fermi_level": {"−1.5 to 0 eV": 0.74, "−0.3 to 0 eV": 0.48, "0 to 0.3 eV": 0.46, "0 to 1.5 eV": 0.38}, "shares_at_the_fermi_level_percent": {"La 5d": 63, "Ga 4p": 29, "La 4f": 4, "Ga 4s": 1, "the rest": 2}, "states_at_the_fermi_level_per_eV_per_atom_of_its_element": {"La 5d": 0.86, "La 4f": 0.06, "Ga 4s": 0.008, "Ga 4p": 0.2}}, "structure": {"cell": {"a": 4.296, "c": 4.49}, "sites": [["La", "1a", 0, 0, 0], ["Ga", "2d", "1/3", "2/3", 0.5]], "relaxed_in": "r²SCAN", "starting_structure": "a measured one from the Crystallography Open Database"}, "ground_state": {"method": "r²SCAN", "program": "our DFT code", "energy_above_hull_meV_per_atom": 0, "magnetic_order": "none"}, "notes_on_the_results": {"notes": ["Within 1.5 eV of the Fermi level the density of states, per eV and atom and averaged over about 0.1 eV, is highest (1.29) at −0.90 eV. It stays above half of that from −1.13 to −0.33 eV. Within 1.5 eV of the Fermi level it is lowest (0.12) at +0.95 eV."]}, "run_times": {"this_property": ["Our DFT code, r²SCAN single point with density of states (3 atoms, 800 k-points, 4,860-point k-mesh for the density of states): 17 s on 4 vCPUs (Intel Xeon)."]}}